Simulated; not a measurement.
{"formula": "CuBSeS", "space_group": "I2_12_12_1", "property": "surface energy and band edges", "of": {"face": "(0 1 2)", "termination": "S, with Cu2B2Se2 at 0.21 Å beneath it as cut"}, "method": {"name": "r²SCAN on a slab, with HSE06 for the band edges that are marked so", "program": "dft", "known_error": "In our tests on ten faces, ionisation energies were on average 0.4 eV off in HSE06 and 0.8 in r²SCAN, and up to 1.1 and 1.7 too low (MgO), and seven faces' affinities 0.3 and 0.4 eV off on average, and up to 0.9 and 1.2; the surface energy is untested."}, "notes": ["The band edges are the crystal's own, and leave out the face's states in the gap.", "The cut breaks 2.8 B–S (1.95 Å), 2.8 B–Se (2.09 Å), 2.8 Cu–S (2.29 Å) and 2.8 Cu–Se (2.37 Å) bonds per nm², for the two new faces together.", "The slab is bare and stoichiometric. A learned potential (PET-OMat) chose its cut and starting positions, from which r²SCAN relaxed it, with its middle held. A reconstruction may have been missed.", "The remaining notes are on the crystal's structure and ground state.", "r²SCAN puts Cu's and Ag's filled d levels too high, so such a compound's gap is typically 0.6 to 1.1 eV too narrow, and can close."], "structure": {"cell": {"a": 5.032, "b": 5.237, "c": 9.355}, "sites": [["Cu", "4c", 0, 0.25, 0.1079], ["B", "4c", 0, 0.25, 0.6181], ["Se", "4a", 0.2905, 0, 0.25], ["S", "4b", 0.25, 0.5593, 0]], "relaxed_in": "r²SCAN", "starting_structure": "a calculated one from the Open Quantum Materials Database", "slab": {"atoms": 72, "thickness_A": 15.7, "surface_cell": {"a": 5.03, "b": 14.04, "gamma": 90.0}}}, "values": {"surface_energy_J_per_m2": 0.39, "ionisation_energy_eV": 5.27, "electron_affinity_eV": 3.43, "ionisation_energy_hse06_eV": 5.83, "electron_affinity_hse06_eV": 3.24, "gap_at_face_eV": 0.87, "filled_surface_states_above_valence_top_eV": 0.27, "empty_surface_states_below_conduction_bottom_eV": 0.69, "tensile_surface_stress_averaged_over_directions_N_per_m": 0.4, "outer_atoms_move_out_from_slab_middle_A": {"S": 0.15}}, "ground_state": {"method": "r²SCAN", "program": "dft", "energy_above_hull_meV_per_atom": 37, "magnetic_order": "none"}, "run_times": {"this_property": ["The learned potential PET-OMat, first guess at the structure, which DFT may not use (8 atoms): 8 s on 4 vCPUs (AMD EPYC).", "The learned potential PET-OMat, screening and relaxations of candidate slabs, 3 runs (at most 128 atoms): from 83 s (1 face) to 5.2 min (14 faces) on 16 vCPUs (AMD EPYC), summing to 8.3 min.", "r²SCAN single point, 8 runs (cell with vacuum): from 10 s (24 atoms, 16 k-points) to 45 s (72 atoms, 12 k-points) on 16 vCPUs (AMD EPYC), summing to 3.0 min.", "r²SCAN single point, 6 runs: from 9 s (8 atoms, 112 k-points) to 33 s (24 atoms, 16 k-points, cell with vacuum) on 4 vCPUs (AMD EPYC), summing to 1.9 min.", "r²SCAN relaxation in a fixed cell, 6 runs (cell with vacuum): from 14 s (24 atoms, 9 k-points, 6 steps) to 68 s (72 atoms, 10 k-points, 5 steps) on 16 vCPUs (AMD EPYC), summing to 3.2 min.", "r²SCAN single point with band energies, 3 runs (cell with vacuum): from 60 s (40 atoms, 16 k-points, bands at 38 k-points) to 1.7 min (72 atoms, 12 k-points, bands at 18 k-points) on 16 vCPUs (AMD EPYC), summing to 3.7 min.", "r²SCAN single point with band energies, 2 runs (8 atoms, bands at 1 k-point): 7 s (75 k-points) and 7 s (4×4×4 k-mesh) on 4 vCPUs (AMD EPYC).", "HSE06 single point with band energies (8 atoms, 75 k-points, bands at 5 k-points): 14 s on 16 vCPUs (AMD EPYC).", "HSE06 single point, 3 runs (cell with vacuum): from 47 s (24 atoms, 9 k-points) to 3.5 min (48 atoms, 8 k-points) on 16 vCPUs (AMD EPYC), summing to 5.1 min.", "Together these used 6.5 vCPU-hours.", "These runs were for 3 cuts of its faces together."]}}